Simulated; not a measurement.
{"formula": "CdCr2Se4", "space_group": "Fd-3m", "property": "refractive index and optical absorption", "method": {"name": "r²SCAN by independent particles, moved to HSE06's gap, without excitons, local fields, phonons or spin–orbit coupling", "program": "dft", "known_error": "We have no test on magnets, and in our tests on 54 other crystals with direct gaps over 1.2 eV, it missed the refractive index measured below the gap by 3% on average."}, "notes": ["In a magnet one shift for all transitions is crude, and those within an ion's own shell, which colour many such crystals, are missing.", "HSE06 can open a false gap in a magnetic chalcogenide, pnictide or intermetallic compound of V, Cr, Fe, Co or Ni that is really a metal, or make a real gap far too wide: in one of our tests three times the measured one.", "The onsets share the error of HSE06's gap. In our tests on 44 magnetic insulators of 3d metals, HSE06 missed the measured gap, mostly an edge of absorption, by 0.7 eV on average, and was usually too wide.", "The remaining notes are on the crystal's structure and ground state.", "r²SCAN can choose the wrong magnetic order, or give one to a crystal that really has none."], "caution": "Some of these results are doubtful; see the notes after them.", "values": {"refractive_index_at_long_wavelengths": 2.97, "electronic_permittivity": 8.84, "refractive_index_at_589_nm": 3.79, "abbe_number": null, "onset_of_direct_absorption_at_1_per_μm_eV": 1.96, "onset_above_band_gap_eV": 0.7, "onset_of_direct_absorption_at_10_per_μm_eV": 2.22, "direct_absorption_at_589_nm_per_μm": 8.0, "efficiency_of_an_ideal_solar_cell_0.5_μm_thick_by_direct_absorption_percent": 16.9}, "measured": ["Measured: electronic permittivity 9 (spinel, 300 K).", "Measured: electronic permittivity 9 (spinel, 79 K).", "Measured: refractive index 3.02 (spinel, 298 K)."], "structure": {"origin_choice": 2, "cell": {"a": 10.81}, "sites": [["Cd", "8a", 0.125, 0.125, 0.125], ["Cr", "16d", 0.5, 0.5, 0.5], ["Se", "32e", 0.2646, 0.2646, 0.2646]], "relaxed_in": "r²SCAN", "starting_structure": "a measured one from the Crystallography Open Database"}, "ground_state": {"method": "r²SCAN", "program": "dft", "energy_above_hull_meV_per_atom": 0, "magnetic_order": "ferromagnetic"}, "notes_on_the_results": {"notes": ["Every transition is moved up by 0.56 eV, which makes the least direct gap 1.65 eV, as in HSE06. The band gap in HSE06 is 1.26 eV, and without phonons nothing is absorbed between the two.", "The transition across r²SCAN's least direct gap, at Γ, is allowed: its Kane energy 2|p|²/m is 2.18 eV, as a mean over polarisations. That is summed over the 3 transitions within about 0.03 eV of the lowest.", "Direct absorption that is under 1 per μm, but can still matter in a thick piece, begins at the least direct gap of 1.65 eV.", "Up to 9 eV, the mean ε₂, smoothed, has peaks of 8.3 at 2.6 eV, 10 at 3.9 eV and 9.9 at 4.6 eV.", "Light of 589 nm lies above the direct gap, so the index there is the real part of a complex one, which we haven't tested and which can change fast with the wavelength. The index rises by 0.0361 from 656 to 486 nm, for an Abbe number of 77.1, which doesn't count, since the crystal absorbs at or near those wavelengths.", "Sunlight (AM1.5G) offers 36.9 mA/cm² above the band gap of 1.26 eV, of which a film 500 nm thick on a mirror, with no reflection at its front, absorbs 19.2 by direct transitions. With only the radiative loss of a perfect absorber with that gap, a film's efficiency would be 16.9%. With so indirect a gap a real film also absorbs with a phonon's help, as silicon does, and could be far more efficient.", "The remaining notes are on the crystal's structure and ground state.", "Without a U, the gap in r²SCAN of a compound with moments on an open d shell can be several times too narrow."]}, "run_times": {"this_property": ["HSE06 single point with band energies (14 atoms, 3×3×3 k-mesh, bands at 4 k-points, spin-polarised): 41 s on 16 vCPUs (AMD EPYC).", "PBEsol+U single point, 6 runs (14 atoms, 2×2×2 k-mesh, spin-polarised): 5 to 10 s each on 4 vCPUs, summing to 46 s.", "PBEsol+U search for the lowest filling of the orbitals (14 atoms, 2×2×2 k-mesh, spin-polarised, light settings): 14 s on 4 vCPUs (Intel Xeon Platinum 8375C).", "HSE06 single point with band energies (14 atoms, 3×3×3 k-mesh, bands at 4 k-points, spin-polarised): 3.1 min on 16 vCPUs (Intel Xeon).", "r²SCAN single point with independent-particle optics, 2 runs (14 atoms, 128 k-points, spin-polarised): 58 s (1 k-point for the optics, 41 empty bands) and 13 min (80 empty bands) on 4 vCPUs (AMD EPYC).", "Together these used 2.0 vCPU-hours."]}}